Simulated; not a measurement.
{"material": "amorphous Ta₅₇La₄₃ oxide", "family": "optical oxide films and glasses", "design": {"base": "Ta", "second": "La", "second_percent": 43, "third": null, "third_percent": 0, "fourth": null, "fourth_percent": 0}, "nominal_atomic_percent": {"La": 14.01, "O": 67.43, "Ta": 18.57}, "method": "One cell of this glass, which learned potentials quenched from the melt and DFT then relaxed. One cell's values scatter about the glass's. Springs kept the hot anions from pairing. So fast a quench leaves more disorder than a real glass has, and the composition may really crystallise or unmix. VASP then calculated the cells in r²SCAN+rVV10 at one k-point, without spin. A cell counts as relaxed if no force is over 0.15 eV/Å. A learned potential proposes how the ions follow a strain or a field, and directions in which it slides are pinned. That can leave one cell's modulus a fifth too high. The moduli are Voigt's averages, an upper bound. Neighbours are counted within 1.32 times the cation's usual distance to its three nearest anions, and their means are over the cations. The mean bond length averages each kind of bond's median. The formation energy is from the elements' crystals and molecules, whose runs had their own cutoff and k-meshes, with no correction. The electrons' responses are plain r²SCAN's. The spectrum is of independent electrons on a finer mesh, with the empty bands raised by HSE06's shift. Tauc's line is fitted where α is 30,000 to 200,000 per cm, and no gap is given where it ends well below the cells' lowest transitions. The index is at 633 nm, from ε∞ in a finite field, with that spectrum's dispersion.", "check_against_measurements": {"summary": "Against measurements on dense films and bulk glasses of oxides and oxynitrides, this method's mean error, and its root-mean-square error in a change, were: density 1% low and 5% (45 cases); Young's modulus 18% low and 21% (29 cases); index 1% high and 3% (34 cases); dielectric constant κ 3% low and 37% (76 cases); Tauc gap 13% low and 23% (31 cases, and 1 with no value). Over amorphous materials of all sorts, they were 1% high and 2% for 50 bond lengths, and 1% high and 13% for 53 coordination numbers. No formation energy or thermal conductivity was compared.", "properties": {"density": {"bar": "met", "least_change_taken_as_resolved": "12%"}, "Young's modulus": {"bar": "missed, with an error in a change of 21% (23% among films), against a bar of 11% and 64% for predicting no change", "least_change_taken_as_resolved": "26%"}, "refractive index": {"bar": "missed, with an error in a change of 4.1% among films, against a bar of 3.5% and 19% for predicting no change", "least_change_taken_as_resolved": "7%"}, "dielectric constant κ": {"bar": "missed, with an error in a change of 37% (45% among films), against a bar of 15% and 90% for predicting no change", "least_change_taken_as_resolved": "57%"}, "Tauc gap": {"bar": "missed, with an error in a change of 23%, against a bar of 9% and 39% for predicting no change", "least_change_taken_as_resolved": "26%"}, "mean bond length": {"bar": "missed, with an error in a change of 2.7% among films, against a bar of 2% and 22% for predicting no change", "least_change_taken_as_resolved": "4%"}, "mean coordination number": {"bar": "missed, with an error in a change of 13% (15% among films), against a bar of 10% and 69% for predicting no change", "least_change_taken_as_resolved": "17%"}}}, "known_limit": "In the comparison with measurements, five of nine films with much La or Zr had a calculated κ of 1.6 to 1.8 times the measured one, though two of LaLuO₃ had a third too little. So a rise in κ that comes from adding either may not be real.", "atoms_in_the_cell": {"La": 14, "O": 66, "Ta": 18}, "density_g_per_cm3": 7.15, "youngs_modulus_gpa": 85.85, "mean_coordination": 6.406, "mean_bond_length_angstrom": 2.234, "formation_energy_ev_per_atom": -3.388, "static_dielectric_constant": 20.115, "refractive_index": 2.05, "tauc_gap_ev": 5.096, "bulk_modulus_gpa": 85.038, "shear_modulus_gpa": 32.232, "electronic_dielectric_constant": 4.059, "hse06_gap_between_levels_at_gamma_ev": 4.832, "failures": [], "structure_from_the_learned_potential": {"cubic_cell_side_angstrom": 11.374, "positions_angstrom": {"La": [[10.841, 6.659, 5.806], [7.691, 4.687, 2.374], [6.351, 0.231, 7.051], [0.087, 2.362, 0.957], [4.827, 3.646, 11.328], [1.823, 8.866, 3.365], [10.77, 6.627, 0.689], [9.623, 8.697, 8.842], [5.51, 10.115, 3.496], [1.13, 4.861, 9.346], [10.105, 10.897, 4.562], [11.04, 10.398, 0.567], [5.932, 9.155, 10.984], [7.019, 5.517, 6.023]], "O": [[10.24, 8.58, 11.038], [1.513, 9.255, 9.095], [0.302, 4.146, 5.785], [6.875, 2.599, 1.065], [8.219, 4.785, 8.125], [7.664, 7.453, 9.998], [3.261, 4.827, 1.29], [3.097, 5.361, 3.776], [0.776, 9.976, 5.325], [4.073, 8.048, 3.151], [10.153, 6.132, 9.554], [0.046, 5.442, 3.477], [3.112, 10.848, 3.685], [3.229, 9.323, 6.769], [1.058, 3.104, 3.099], [9.497, 0.964, 0.864], [3.978, 7.815, 9.036], [2.232, 1.19, 1.484], [10.528, 2.002, 4.917], [4.612, 10.674, 1.345], [1.972, 2.839, 7.74], [5.857, 9.563, 5.9], [7.261, 7.418, 4.403], [0.688, 4.579, 0.796], [1.121, 0.102, 7.65], [3.438, 4.153, 9.426], [5.611, 4.368, 7.538], [4.381, 6.853, 6.203], [8.16, 2.209, 9.772], [0.042, 2.689, 10.019], [8.467, 10.117, 6.958], [6.679, 4.544, 10.135], [0.433, 0.155, 2.973], [1.509, 6.844, 10.524], [7.046, 8.932, 1.872], [7.843, 10.014, 4.242], [10.026, 9.407, 2.48], [9.007, 6.727, 2.367], [1.872, 9.41, 0.628], [3.65, 4.025, 5.956], [10.7, 1.927, 7.604], [5.691, 5.786, 1.779], [9.064, 4.741, 4.724], [1.746, 1.396, 5.263], [5.384, 2.301, 8.903], [1.369, 0.425, 10.559], [8.875, 7.293, 6.9], [5.905, 0.978, 4.621], [7.458, 2.299, 6.995], [6.136, 3.9, 4.374], [3.775, 10.084, 10.314], [10.251, 11.159, 9.644], [9.605, 8.458, 4.813], [4.182, 1.494, 11.016], [4.066, 7.606, 0.343], [1.689, 7.255, 5.056], [9.709, 3.311, 2.431], [0.008, 8.403, 7.3], [8.828, 5.154, 0.257], [6.549, 7.566, 7.197], [4.465, 1.764, 6.603], [1.832, 5.759, 7.26], [3.697, 2.292, 3.461], [1.784, 6.842, 2.037], [5.767, 9.809, 8.538], [7.081, 11.181, 11.058]], "Ta": [[4.893, 8.491, 7.506], [1.416, 9.672, 7.098], [0.184, 0.972, 9.16], [7.881, 1.388, 0.058], [0.657, 2.414, 6.402], [8.462, 8.398, 3.006], [10.496, 3.722, 4.064], [7.066, 3.251, 8.519], [2.124, 1.005, 3.418], [4.033, 6.611, 1.923], [7.804, 8.654, 5.929], [2.544, 8.409, 10.395], [1.675, 4.913, 2.491], [4.917, 2.546, 4.82], [8.291, 5.716, 9.921], [3.303, 0.037, 0.226], [4.009, 3.291, 7.816], [2.899, 5.915, 5.727]]}}, "structure_relaxed_by_dft": {"cubic_cell_side_angstrom": 11.327, "positions_angstrom": {"La": [[10.803, 6.61, 5.826], [7.638, 4.649, 2.36], [6.297, 0.226, 7.04], [0.086, 2.341, 0.943], [4.829, 3.644, 11.271], [1.768, 8.863, 3.335], [10.735, 6.6, 0.742], [9.601, 8.677, 8.821], [5.496, 10.091, 3.452], [1.112, 4.841, 9.337], [10.049, 10.871, 4.584], [10.991, 10.352, 0.568], [5.917, 9.098, 10.93], [7.012, 5.476, 6.002]], "O": [[10.239, 8.528, 10.996], [1.46, 9.266, 9.083], [0.36, 4.132, 5.723], [6.833, 2.569, 1.051], [8.246, 4.745, 8.067], [7.665, 7.443, 9.964], [3.269, 4.806, 1.285], [3.107, 5.34, 3.765], [0.751, 9.936, 5.316], [4.066, 8.042, 3.152], [10.156, 6.1, 9.481], [0.038, 5.415, 3.42], [3.107, 10.806, 3.674], [3.228, 9.346, 6.772], [1.056, 3.072, 3.099], [9.451, 0.932, 0.911], [3.933, 7.767, 8.997], [2.202, 1.184, 1.479], [10.482, 1.988, 4.918], [4.614, 10.672, 1.305], [1.96, 2.812, 7.75], [5.847, 9.511, 5.87], [7.237, 7.383, 4.381], [0.721, 4.546, 0.776], [1.041, 0.143, 7.605], [3.441, 4.164, 9.396], [5.611, 4.321, 7.497], [4.326, 6.832, 6.211], [8.177, 2.202, 9.737], [11.287, 2.716, 9.986], [8.458, 10.097, 6.902], [6.674, 4.54, 10.06], [0.424, 0.128, 2.972], [1.494, 6.838, 10.503], [7.073, 8.917, 1.838], [7.838, 9.983, 4.188], [10.127, 9.203, 2.471], [8.937, 6.645, 2.356], [1.907, 9.441, 0.636], [3.624, 4.003, 5.955], [10.598, 1.962, 7.581], [5.672, 5.78, 1.739], [9.018, 4.718, 4.717], [1.762, 1.393, 5.261], [5.395, 2.274, 8.876], [1.309, 0.464, 10.516], [8.839, 7.266, 6.904], [5.87, 0.96, 4.601], [7.444, 2.264, 6.933], [6.112, 3.888, 4.349], [3.757, 10.068, 10.22], [10.125, 11.121, 9.627], [9.557, 8.405, 4.811], [4.069, 1.539, 10.916], [4.036, 7.614, 0.341], [1.662, 7.222, 5.019], [9.662, 3.285, 2.414], [0.018, 8.364, 7.279], [8.821, 5.122, 0.243], [6.529, 7.522, 7.152], [4.419, 1.729, 6.582], [1.761, 5.754, 7.24], [3.679, 2.3, 3.434], [1.802, 6.815, 2.036], [5.776, 9.736, 8.513], [7.047, 11.121, 10.96]], "Ta": [[4.862, 8.442, 7.465], [1.402, 9.662, 7.093], [0.099, 0.994, 9.128], [7.856, 1.358, 0.054], [0.646, 2.396, 6.398], [8.46, 8.339, 2.993], [10.451, 3.707, 4.045], [7.087, 3.222, 8.47], [2.104, 1.009, 3.413], [4.007, 6.608, 1.922], [7.77, 8.616, 5.909], [2.538, 8.393, 10.35], [1.691, 4.859, 2.482], [4.887, 2.538, 4.811], [8.294, 5.697, 9.865], [3.264, 0.04, 0.201], [4.002, 3.254, 7.81], [2.854, 5.878, 5.716]]}}, "run_times": ["melt and quench on the learned potential PET-MAD-S 1.6 (with VASP's single points, to correct its pressure), 4 runs (98 atoms): 5,837 to 9,389 s each on 4 vCPUs (AMD EPYC).", "r²SCAN+rVV10 relaxation in VASP, 6 runs (98 to 99 atoms): 537 to 20,572 s each on 16 vCPUs (AMD EPYC, Intel Xeon).", "r²SCAN response to a field in VASP, 4 runs (98 to 99 atoms): 2,999 to 4,716 s each on 16 vCPUs (AMD EPYC).", "r²SCAN+rVV10 force constants in VASP, 4 runs (98 to 99 atoms): 919 to 1,172 s each on 16 vCPUs (AMD EPYC, Intel Xeon).", "r²SCAN+rVV10 elastic constants in VASP, 6 runs (98 to 99 atoms): 1,387 to 2,446 s each on 16 vCPUs (AMD EPYC, Intel Xeon).", "HSE06 levels in VASP, 4 runs (98 to 99 atoms): 301 to 436 s each on 16 vCPUs (AMD EPYC).", "r²SCAN optical spectrum in VASP, 4 runs (98 to 99 atoms): 917 to 1,857 s each on 16 vCPUs (AMD EPYC, Intel Xeon).", "melt and quench on the learned potential PET-MAD-S 1.6, 2 runs (98 to 99 atoms): 5,279 to 5,441 s each on 4 vCPUs (Intel Xeon)."]}